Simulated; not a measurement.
{"formula": "Na3USn2Te6", "space_group": "C2/m", "property": "magnetic ground state among collinear orders", "method": {"name": "r²SCAN+rVV10", "program": "dft", "known_error": "On compounds of Ce, Yb and the actinides in our tests, it told rightly whether a magnet has a net moment or is an antiferromagnet in 29 of 41, and gave moments to 30 of 43 that have no magnetic order. Its competing phases and elements may have used any of our builds. Put on one zero, their energies agreed within 0.13 meV per atom in nine of ten, but about one magnetic run in fifty ended in another state."}, "notes": ["The moments are spins alone, and a site's is that within a sphere whose radius is about 0.4 of its atom's shortest bond.", "A label such as Te1 counts that element's sites, in the structure's order.", "The values with spin–orbit coupling rest on a further run, with no atom moved and the spins started along c. All the others leave it out. A small change in an actinide's spin doesn't show that the coupling matters little.", "A partly filled 5f shell has several states in r²SCAN, and a calculation can end in one that is up to 0.1 eV per atom above the lowest, with another gap and another ranking of the magnetic orders.", "The moments on uranium are the spins alone, without the orbital moment, which opposes the spin and is usually as large or larger. The real moments on uranium, and their order, may be quite different, or they may vanish."], "caution": "Some of these results are doubtful; see the notes after them.", "values": {"magnetic_order": "antiferromagnetic", "kind_of_order_is_decided_in_this_method": true, "net_moment_μB_per_formula_unit": 0.0, "site_moments_μB": {"U": [1.81, -1.81], "Te1": [0.08, -0.08], "Te2": [0.07, -0.07]}, "with_spin_orbit": {"sizes_of_spin_moments_μB": {"U": 1.59}}, "without_it_on_the_same_k_points": {"sizes_of_spin_moments_μB": {"U": 1.81}}, "list_of_orders": [{"order": "the ground state's order (spins opposed in all of the U–U pairs at 7.69 Å and 2/3 at 7.81 Å)", "energy_meV_per_magnetic_atom": -19.0}, {"order": "spins opposed in none of the U–U pairs at 7.69 Å and 2/3 at 7.81 Å", "energy_meV_per_magnetic_atom": -17.9}, {"order": "spins opposed in all of the U–U pairs at 7.69 Å and none at 7.81 Å", "energy_meV_per_magnetic_atom": -6.0}, {"order": "parallel spins", "energy_meV_per_magnetic_atom": 0}]}, "structure": {"cell": {"a": 7.804, "b": 13.53, "c": 7.691, "beta": 109.81}, "sites": [["Na", "2a", 0, 0, 0], ["Na", "4g", 0, 0.3264, 0], ["U", "2d", 0, 0.5, 0.5], ["Sn", "4h", 0, 0.1652, 0.5], ["Te", "4i", 0.2597, 0, 0.734], ["Te", "8j", 0.2372, 0.3403, 0.7337]], "relaxed_in": "r²SCAN+rVV10", "starting_structure": "a calculated one from the Alexandria database"}, "ground_state": {"method": "r²SCAN+rVV10", "program": "dft", "energy_above_hull_meV_per_atom": 9}, "notes_on_the_results": {"notes": ["By their coarse meshes of k-points, the list's energies can be several meV off.", "Spins are opposed in all of the U–U pairs at 7.69 Å and in 2/3 at 7.81 Å. With its spins parallel, the net moment is 1.00 μB per formula unit, which counts the spin outside the spheres too.", "This is the lowest state found from seven collinear starts. The list's distances and energies, per U, are from rougher runs with fewer k-points, on the structure relaxed from parallel spins. With the full k-points, and relaxed only where that promised a gain, this state lies 18.1 meV per U below parallel spins. Relaxing this order promised next to no gain, so its structure is the one to which the parallel start relaxed. The list leaves out the state without moments, which lies at +766.", "The ground state's band edges weren't searched for again with spin–orbit coupling, so its gap with that may be too wide.", "In r²SCAN+rVV10, a gap as narrow as this crystal's is often half the real one, or less."]}}